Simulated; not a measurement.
{"series": "Knocking Ge, kicked with any ligands of its own, off bare Ge(100), with buckled dimers (p(2×2)), along the normal, after a modification (added HBr)", "what_changes": "the coverage, and with it the site", "about": "These values are gathered from the members' own records, and the series may have further members that aren't given here. A pair of members is compared in the methods that have both. The methods disagree on it if two put it in opposite orders, each by more than any stated margin, and it's otherwise too close to tell if one is within that margin. Signs are counted likewise. A percentage is null where the mean size is within the margin. Agreement between methods doesn't show that they're right.", "quantities": [{"quantity": "the least kick that takes it off, in eV", "methods_and_checks": ["Molecular dynamics in r²SCAN in VASP, on few k-points, with each threshold found to within 3%. Where surfaces are compared, each has one site, chosen for its few bonds to the host, and beside a foreign atom if any is. It needn't be the easiest site. A group's atoms all get the same velocity, and the threshold for a recoil of just one of them could be quite different. A sample was searched again in other functionals. Three thresholds in r²SCAN were checked against electron-beam damage. A threshold's largest part is the energy to free an atom, which was checked by 24 elements' cohesive energies, without zero-point or spin–orbit terms. In r²SCAN those are a mean of 0.36 eV (6%) off, and the differences between elements 0.51 eV (25%), of which 94% have the right sign. The three thresholds meet the marks that were set beforehand, but those differences miss theirs, of 20%, so a comparison between elemental solids is rough."], "members": [{"member": "none: Ge from atom 49, with 3 bonds to Ge", "note": "After a weaker kick it comes back while moving fast sideways, and might then bounce off.", "r²SCAN": 6.54}, {"member": "1 in the cell, or 0.8 per nm²: GeBr from atom 65, with 3 bonds to Ge", "r²SCAN": 6.97}]}, {"quantity": "the frozen removal energy, in eV", "methods_and_checks": ["In VASP, on few k-points. The energy to take the kicked atoms far away with every atom frozen, theirs and the slab's, as single points on the r²SCAN structure. The slab and the free atoms are each neutral, and each the lowest that a few starting spins led to. The other methods start from r²SCAN's electronic states, and only rVV10 has long-range dispersion. Nothing relaxes, so it's more than a desorption energy. It can't be measured."], "members": [{"member": "none: Ge from atom 49, with 3 bonds to Ge", "r²SCAN": 5.15, "r²SCAN+rVV10": 5.29, "PBEsol": 5.23, "RPBE": 4.39, "HSE06": 5.24}, {"member": "1 in the cell, or 0.8 per nm²: GeBr from atom 65, with 3 bonds to Ge", "r²SCAN": 5.02, "r²SCAN+rVV10": 5.26, "PBEsol": 4.89, "RPBE": 3.93, "HSE06": 5.13}], "agreement": {"margin": 0.1, "all methods": {"on_each_member's_sign": {"agree": 2, "disagree": 0}, "on_each_pair's_order": {"agree": 0, "disagree": 0, "too_close_to_tell": 1}}, "r²SCAN+rVV10 against r²SCAN": {"on_each_member's_sign": {"agree": 2, "disagree": 0}, "on_each_pair's_order": {"agree": 0, "disagree": 0, "too_close_to_tell": 1}, "mean_difference": 0.19, "mean_absolute_difference_as_percent_of_the_mean_size": 3.7, "mean_absolute_difference_in_changes_between_members_as_percent_of_their_mean_size": 76.9}, "PBEsol against r²SCAN": {"on_each_member's_sign": {"agree": 2, "disagree": 0}, "on_each_pair's_order": {"agree": 1, "disagree": 0}, "mean_difference": -0.025, "mean_absolute_difference_as_percent_of_the_mean_size": 2.1, "mean_absolute_difference_in_changes_between_members_as_percent_of_their_mean_size": 161.5}, "RPBE against r²SCAN": {"on_each_member's_sign": {"agree": 2, "disagree": 0}, "on_each_pair's_order": {"agree": 1, "disagree": 0}, "mean_difference": -0.925, "mean_absolute_difference_as_percent_of_the_mean_size": 18.2, "mean_absolute_difference_in_changes_between_members_as_percent_of_their_mean_size": 253.8}, "HSE06 against r²SCAN": {"on_each_member's_sign": {"agree": 2, "disagree": 0}, "on_each_pair's_order": {"agree": 1, "disagree": 0}, "mean_difference": 0.1, "mean_absolute_difference_as_percent_of_the_mean_size": 2.0, "mean_absolute_difference_in_changes_between_members_as_percent_of_their_mean_size": 15.4}}}]}